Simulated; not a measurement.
{"conductor": "Rh (fcc)", "boundary": "Σ5 (210)[001] symmetric tilt boundary", "disorientation_deg": 36.9, "guest": "Sc", "series": ["The resistance that guests add to the Σ5 (210)[001] symmetric tilt boundary of Rh (fcc)", "The resistance that Sc adds to conductors' grain boundaries"], "method": "Landauer transmission at zero bias between two semi-infinite perfect crystals, from plane-wave PAW DFT in our DFT code, in r²SCAN, PBEsol and LAK (the meta-GGA of Lebeda, Aschebrock and Kümmel), all on one structure. The junction's potential comes from a slab of 59 atoms, with about 15 Å or more of each crystal, k-points that span 38 Å or more, a Gaussian smearing of 0.1 eV and no search for lower electronic states. Each crystal's potential comes from a bulk run of its own. The plane waves fade out smoothly around 450 eV in r²SCAN, 360 eV in PBEsol and 570 eV in LAK. The conductance per area, G, is averaged over the electrons' energies at 300 K, with the atoms at rest, and is summed over 798 inequivalent k-points in r²SCAN, which the program refined. With G₁ and G₂ the perfect crystals' ballistic conductances, the specific resistance is 1/G − (1/G₁ + 1/G₂)/2, a formula that takes the arriving electrons' directions to be randomised. 1 fΩ m² is 10⁻¹⁵ Ω m². Those sizes and methods are of the cell with 6.19 guests per nm². The clean boundary has the same cutoffs, in its own repeat.", "structure_found_by": "The clean boundary is flat, ordered and at 0 K. 1,798 trials on interatomic potentials, ranked by the learned potential PET-MAD, proposed its forms. r²SCAN relaxed the best in a periodic bicrystal, whose boundaries are about 13 Å apart, and this is the lowest that ended soundly, or the simplest that ties with it. It was then set between two perfect crystals at r²SCAN's lattice, which were held at the offset of that bicrystal's grains, and r²SCAN relaxed the 20 Å between them again, in a slab with about 7 Å or more of each. At 1.24 guests per nm², a learned potential proposed the guest's sites, r²SCAN relaxed 6 of them, and the lowest sound one was taken. Each denser cell starts from that site in a smaller repeat, with no new search, so it needn't be the lowest form at its coverage, and whether it would form wasn't calculated. Every cell was relaxed as a bicrystal with guests at one of its two boundaries, whose grains could part and slide, and then between perfect crystals as the clean one was. The guests are an ordered array, and not a random one. The dilute guest had no moment over 0.1 μB, so no cell has spin.", "tests": "On 15 ordered grain boundaries in 11 conductors, 25 Å of each crystal in the slab changed the resistance by at most 0.5%. Relaxing a region about 10 Å thicker around each of those boundaries changed its resistance by at most 2%. As a second code, SIESTA with TBtrans repeated 200 of our smaller ordered boundaries in PBEsol, on the same structures and by the same formula. Of those, 95 had a guest, and 183 were drawn at random. It gave no result on 2 more. Our DFT code's whole resistance differed from SIESTA's by a median 1.3%, and by at most 20%. In seven null tests, in which the guest was the host's own atom in a shaken supercell, the resistance came within 1.5% of the clean boundary's, and our margin for a real change is twice that. Without the refined run, what the guests add in the main method moved by a median 0.2% of the clean boundary's resistance, and by at most 3%, in 51 cells of 19 cases. A null test at copper's coherent twin was then 3.6% off, so without that run the margin is 7% at a boundary that reflects under a tenth.", "lab_check": "We found no usable measurement of what a known amount of an impurity adds to a boundary's resistance. On elemental metals' clean boundaries this method missed its lab check, as in earlier studies, since real polycrystals resisted up to several times as much.", "the_dilute_site": {"about": "In r²SCAN, PBEsol and RPBE, on r²SCAN's structures, scaled to each method's lattice, at a fixed length and at 0 K. A negative energy favours the boundary over the guest's lowest site in the bulk. In 20 tests, twice the area moved such an energy by about 0.04 eV on average (3 to 6% of the mean size), and by 0.2 eV at most. The lab check above isn't of these energies.", "sort": "in place of Rh", "distance_from_the_boundary's_plane_A": 0.04, "segregation_energy_eV": {"r²SCAN": -0.55, "PBEsol": -0.63, "RPBE": -0.56}}, "by_coverage": [{"guests_per_nm2": 1.24, "guests'_spacing_along_their_rows_and_between_those_A": [8.5, 9.5], "doubts": ["Some of these results are doubtful; see the notes after them."], "results": {"r²SCAN": {"specific_resistance_fOhm_m2": 0.373, "conductance_per_fOhm_m2": 1.254, "perfect_crystal's_ballistic_conductance_per_fOhm_m2": 2.36, "percent_of_channels_reflected": 46.8, "program's_estimate_of_the_k_sum's_error_in_the_conductance_percent": 0.7}, "PBEsol": {"specific_resistance_fOhm_m2": 0.377, "conductance_per_fOhm_m2": 1.243, "perfect_crystal's_ballistic_conductance_per_fOhm_m2": 2.34, "percent_of_channels_reflected": 46.9, "program's_estimate_of_the_k_sum's_error_in_the_conductance_percent": 0.7}, "LAK": {"specific_resistance_fOhm_m2": 0.369, "conductance_per_fOhm_m2": 1.265, "perfect_crystal's_ballistic_conductance_per_fOhm_m2": 2.37, "percent_of_channels_reflected": 46.7, "program's_estimate_of_the_k_sum's_error_in_the_conductance_percent": 0.7}}, "clean_boundary's_specific_resistance_fOhm_m2": {"r²SCAN": 0.309, "PBEsol": 0.317, "LAK": 0.302}, "added_resistance_fOhm_m2": {"r²SCAN": 0.064, "PBEsol": 0.06, "LAK": 0.067}, "added_as_percent_of_the_clean": {"r²SCAN": 21, "PBEsol": 19, "LAK": 22}, "agreement": "All 3 methods with a value have it raise the resistance, by 19% to 22%.", "in_r²SCAN": {"guest's_neighbours_within_1.25_times_its_shortest_bonds_A": {"Rh": [2.82, 2.82, 2.82, 2.82, 2.84, 2.84, 2.84, 2.85, 2.85, 2.85, 2.86, 2.86]}, "widening_over_the_clean_boundary_A": 0.05, "grains'_slide_from_the_start_A": 0.05, "largest_change_in_a_distance_under_3.5_A_from_the_start_A": 0.02, "guest's_Bader_charge_e": 1.63}, "notes_on_the_results": {"doubts": ["In r²SCAN and PBEsol and LAK this cell or the clean one lacks the second, refined self-consistent run, so their difference is less sure.", "In the transmission's longer slab r²SCAN leaves a force of 0.10 eV/Å on a relaxed atom."]}}, {"guests_per_nm2": 3.1, "guests'_spacing_along_their_rows_and_between_those_A": [4.7, 6.9], "doubts": ["Some of these results are doubtful; see the notes after them."], "results": {"r²SCAN": {"specific_resistance_fOhm_m2": 0.476, "conductance_per_fOhm_m2": 1.11, "perfect_crystal's_ballistic_conductance_per_fOhm_m2": 2.36, "percent_of_channels_reflected": 52.9, "program's_estimate_of_the_k_sum's_error_in_the_conductance_percent": 0.8}, "PBEsol": {"specific_resistance_fOhm_m2": 0.475, "conductance_per_fOhm_m2": 1.109, "perfect_crystal's_ballistic_conductance_per_fOhm_m2": 2.34, "percent_of_channels_reflected": 52.7, "program's_estimate_of_the_k_sum's_error_in_the_conductance_percent": 0.8}, "LAK": {"specific_resistance_fOhm_m2": 0.475, "conductance_per_fOhm_m2": 1.114, "perfect_crystal's_ballistic_conductance_per_fOhm_m2": 2.37, "percent_of_channels_reflected": 53.0, "program's_estimate_of_the_k_sum's_error_in_the_conductance_percent": 0.8}}, "clean_boundary's_specific_resistance_fOhm_m2": {"r²SCAN": 0.309, "PBEsol": 0.317, "LAK": 0.302}, "added_resistance_fOhm_m2": {"r²SCAN": 0.168, "PBEsol": 0.158, "LAK": 0.174}, "added_as_percent_of_the_clean": {"r²SCAN": 54, "PBEsol": 50, "LAK": 58}, "agreement": "All 3 methods with a value have it raise the resistance, by 50% to 58%.", "in_r²SCAN": {"guest's_neighbours_within_1.25_times_its_shortest_bonds_A": {"Rh": [2.83, 2.83, 2.83, 2.83, 2.85, 2.85, 2.85, 2.85, 2.87, 2.87, 2.88, 2.88]}, "widening_over_the_clean_boundary_A": 0.13, "grains'_slide_from_the_start_A": 0.06, "largest_change_in_a_distance_under_3.5_A_from_the_start_A": 0.08, "guest's_Bader_charge_e": 1.64}, "notes_on_the_results": {"doubts": ["In r²SCAN and PBEsol and LAK this cell or the clean one lacks the second, refined self-consistent run, so their difference is less sure.", "In the transmission's longer slab r²SCAN leaves a force of 0.11 eV/Å on a relaxed atom."]}}, {"guests_per_nm2": 6.19, "guests'_spacing_along_their_rows_and_between_those_A": [3.8, 4.3], "doubts": ["Some of these results are doubtful; see the notes after them."], "results": {"r²SCAN": {"specific_resistance_fOhm_m2": 0.666, "conductance_per_fOhm_m2": 0.917, "perfect_crystal's_ballistic_conductance_per_fOhm_m2": 2.36, "percent_of_channels_reflected": 61.1, "program's_estimate_of_the_k_sum's_error_in_the_conductance_percent": 0.7}, "PBEsol": {"specific_resistance_fOhm_m2": 0.649, "conductance_per_fOhm_m2": 0.9294, "perfect_crystal's_ballistic_conductance_per_fOhm_m2": 2.34, "percent_of_channels_reflected": 60.3, "program's_estimate_of_the_k_sum's_error_in_the_conductance_percent": 0.8}, "LAK": {"specific_resistance_fOhm_m2": 0.684, "conductance_per_fOhm_m2": 0.9054, "perfect_crystal's_ballistic_conductance_per_fOhm_m2": 2.38, "percent_of_channels_reflected": 61.9, "program's_estimate_of_the_k_sum's_error_in_the_conductance_percent": 0.8}}, "clean_boundary's_specific_resistance_fOhm_m2": {"r²SCAN": 0.309, "PBEsol": 0.317, "LAK": 0.302}, "added_resistance_fOhm_m2": {"r²SCAN": 0.357, "PBEsol": 0.332, "LAK": 0.382}, "added_as_percent_of_the_clean": {"r²SCAN": 116, "PBEsol": 105, "LAK": 127}, "agreement": "All 3 methods with a value have it raise the resistance, by 105% to 127%.", "in_r²SCAN": {"guest's_neighbours_within_1.25_times_its_shortest_bonds_A": {"Rh": [2.82, 2.82, 2.85, 2.85, 2.85, 2.85, 2.92, 2.92, 2.92, 2.92, 2.94, 2.94]}, "widening_over_the_clean_boundary_A": 0.28, "grains'_slide_from_the_start_A": 0.06, "largest_change_in_a_distance_under_3.5_A_from_the_start_A": 0.11, "guest's_Bader_charge_e": 1.65}, "notes_on_the_results": {"doubts": ["In r²SCAN and PBEsol and LAK this cell or the clean one lacks the second, refined self-consistent run, so their difference is less sure.", "In the transmission's longer slab r²SCAN leaves a force of 0.10 eV/Å on a relaxed atom."]}}], "the_boundary": {"about": "In r²SCAN, for the clean boundary in the periodic bicrystal. A bond joins atoms within 3.24 Å. An atom is disturbed if its neighbours lie, as a root mean square, over a tenth of the shortest bond from their places in either grain.", "lattice_constants_A": [3.801, 3.801, 3.801], "energy_J_m2": 1.457, "excess_volume_A3_per_A2": 0.38, "repeat's_area_A2": 16.1, "the_boundary's_plane_is": "no mirror or glide plane", "disturbed_atoms_per_nm2": 31.0, "net_bonds_missing_per_nm2": 18.6, "shortest_distances_A": {"bicrystal": {"Rh–Rh": 2.37}, "bulk": {"Rh–Rh": 2.69}}}, "structure_at_6.19_guests_per_nm2": {"guest's_place_among_the_atoms_between_counted_from_0": 11, "repeat_in_the_plane_A": [[3.8006, 0.0, 0.0], [-1.9003, 4.2492, 0.0]], "lower_crystal": {"fills_the_heights_below_A": 3.119, "vectors_A": [[-3.8006, 0.0, 0.0], [-1.9003, -4.2492, 0.0], [-1.9003, -1.6997, 0.8498]], "atoms_A": [["Rh", 0.949, 3.443, 6.943]]}, "atoms_between_A": [["Rh", 0.949, 1.753, 3.537], ["Rh", 2.85, 0.047, 4.39], ["Rh", -0.951, 2.593, 5.244], ["Rh", 0.949, 0.9, 6.089], ["Rh", 0.949, 3.452, 6.919], ["Rh", 2.849, 1.748, 7.793], ["Rh", 0.949, 0.049, 8.646], ["Rh", 0.949, 2.599, 9.459], ["Rh", 2.849, 0.884, 10.407], ["Rh", -0.951, 3.402, 11.185], ["Rh", 0.949, 1.74, 11.967], ["Sc", 2.849, 0.023, 13.218], ["Rh", 0.949, 1.74, 14.47], ["Rh", -0.952, 3.402, 15.253], ["Rh", 2.849, 0.883, 16.03], ["Rh", 0.949, 2.598, 16.978], ["Rh", 0.949, 0.048, 17.791], ["Rh", 2.849, 1.747, 18.644], ["Rh", 0.948, 3.45, 19.519], ["Rh", 0.948, 0.899, 20.348], ["Rh", -0.952, 2.592, 21.194], ["Rh", 2.849, 0.046, 22.048], ["Rh", 0.948, 1.751, 22.901]], "upper_crystal": {"fills_the_heights_above_A": 23.319, "vectors_A": [[3.8006, 0.0, 0.0], [1.9003, 4.2492, 0.0], [1.9003, 1.6997, 0.8498]], "atoms_A": [["Rh", 0.948, 0.892, 20.344]]}}, "run_times": ["r²SCAN relaxation between two leads, in our DFT code, 2 runs (39 atoms): 35 to 122 s each on 16 vCPUs (AMD EPYC, Intel Xeon 6975P-C).", "r²SCAN relaxation of a bicrystal and its third vector, in our DFT code (150 atoms): 476 s on 32 vCPUs (Intel Xeon).", "r²SCAN relaxation of a bicrystal and its third vector, in our DFT code (150 atoms): 17 s on one H200.", "r²SCAN relaxation between two leads, in our DFT code, 2 runs (78 to 195 atoms): 120 to 566 s each on 32 vCPUs (Intel Xeon).", "r²SCAN transmission in our DFT code (295 atoms): 436 s on one H100.", "PBEsol transmission in our DFT code (295 atoms): 374 s on one H100.", "LAK transmission in our DFT code, 2 runs (118 to 295 atoms): 105 to 555 s each on one H100.", "r²SCAN transmission in our DFT code, 2 runs (59 atoms): 372 to 548 s each on 16 vCPUs (AMD EPYC).", "PBEsol transmission in our DFT code, 2 runs (59 atoms): 280 to 534 s each on 16 vCPUs (AMD EPYC).", "LAK transmission in our DFT code, 2 runs (59 atoms): 400 to 1,297 s each on 16 vCPUs (AMD EPYC, Intel Xeon 6975P-C).", "r²SCAN relaxation of a bicrystal and its third vector, in our DFT code, 4 runs (30 to 60 atoms): 33 to 186 s each on 16 vCPUs (AMD EPYC, Intel Xeon 6975P-C).", "r²SCAN transmission in our DFT code (118 atoms): 1,560 s on 32 vCPUs (Intel Xeon).", "PBEsol transmission in our DFT code (118 atoms): 1,658 s on 32 vCPUs (Intel Xeon)."]}